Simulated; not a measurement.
{"formula": "C8H7FO3", "space_group": "C2", "property": "refractive index and optical absorption", "method": {"name": "r²SCAN+rVV10 by independent particles, moved to HSE06's gap, without excitons, local fields, phonons or spin–orbit coupling", "program": "dft", "known_error": "In our tests on three crystals of molecules or rare-gas atoms the refractive index was 6 to 9% too high, partly because their relaxed cells are denser than the measured ones."}, "notes": ["Local fields, which are strong in a molecule or a molecular ion, would lower the index most along its bonds, and can halve the birefringence, though they hardly changed a carbonate's.", "The onsets rest on HSE06's gap, which is too narrow in such crystals, and leave out excitons, which lower a real edge and so take back much of that error, or reverse it. In our two tests, that gap lay 0.3 and 0.4 eV above the measured edge of absorption.", "The remaining notes are on the crystal's structure and ground state.", "In a crystal of molecules, the gap in r²SCAN+rVV10 was typically 35 to 45% narrower than by G₀W₀ in our tests."], "structure": {"cell": {"a": 8.313, "b": 5.781, "c": 15.466, "beta": 104.82}, "sites": [["C", "4c", -0.0012, 0.0019, 0.28], ["C", "4c", 0.0428, 0.0106, 0.3729], ["C", "4c", 0.0724, 0.9864, 0.132], ["C", "4c", 0.1203, 1, 0.2327], ["C", "4c", 0.1221, 0.7566, 0.0986], ["C", "4c", 0.1657, 0.5155, 0.6285], ["C", "4c", 0.2099, 0.0165, 0.4162], ["C", "4c", 0.212, 0.5076, 0.7212], ["H", "4c", 0.0504, 0.0134, 0.5894], ["H", "4c", 0.0636, 0.997, 0.8923], ["H", "4c", 0.0363, 0.5205, 0.5915], ["H", "4c", 0.0964, 0.4268, 0.1092], ["H", "4c", 0.1318, 0.9957, 0.7555], ["H", "4c", 0.117, 0.5091, 0.7579], ["H", "4c", 0.1984, 0.1114, 0.0488], ["O", "4c", 0.0628, 0.5778, 0.1323], ["O", "4c", 0.1473, 0.1688, 0.0949], ["O", "4c", 0.2072, 0.7483, 0.045], ["F", "4c", 0.2456, 0.5238, 0.4932]], "relaxed_in": "r²SCAN+rVV10", "starting_structure": "a measured one from the Crystallography Open Database"}, "values": {"refractive_index_at_long_wavelengths": 1.69, "electronic_permittivity": 2.85, "refractive_index_at_589_nm": 1.72, "refractive_index_at_589_nm_by_polarisation": {"along b": 1.53, "at 39° from a": 1.76, "at 25° from c": 1.86}, "birefringence_at_long_wavelengths": 0.29, "birefringence_at_589_nm": 0.322, "abbe_number": 28, "onset_of_direct_absorption_at_1_per_μm_eV": 4.53, "onset_above_band_gap_eV": 0.08, "onset_of_direct_absorption_at_10_per_μm_eV": 5.13, "direct_absorption_at_589_nm_per_μm": 0, "efficiency_of_an_ideal_solar_cell_0.5_μm_thick_by_direct_absorption_percent": 0.0}, "ground_state": {"method": "r²SCAN+rVV10", "program": "dft", "energy_above_hull_meV_per_atom": 234, "magnetic_order": "none"}, "notes_on_the_results": {"notes": ["Every transition is moved up by 0.85 eV, which makes the least direct gap 4.53 eV, as in HSE06. The band gap in HSE06 is 4.44 eV, and without phonons nothing is absorbed between the two.", "The transition across r²SCAN+rVV10's least direct gap, at Γ, is allowed: its Kane energy 2|p|²/m is 1.14 eV, as a mean over polarisations.", "Some polarisation reaches 1 per μm at 4.53 eV, and at 5.36 eV all of them do, a spread of 0.84 eV. The first polarisation lies along a and the last along b, 90° apart.", "Up to 12 eV, the mean ε₂, smoothed by 0.1 eV, has peaks of 5.0 at 6.2 eV and 1.0 at 8.1 eV."]}, "run_times": {"this_property": ["HSE06 single point with band energies (38 atoms, 15 k-points, bands at 6 k-points): 16 s on 16 vCPUs (AMD EPYC).", "r²SCAN+rVV10 single point with independent-particle optics (38 atoms, 64 k-points, 16-point k-mesh for the optics, 154 bands, k·p interpolation between the k-points): 25 s on 16 vCPUs (Intel Xeon).", "r²SCAN+rVV10 single point with independent-particle optics (38 atoms, 64 k-points, 1 k-point for the optics, 57 empty bands): 19 s on 16 vCPUs (Intel Xeon).", "Together these used 16 vCPU-minutes."]}}